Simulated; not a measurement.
{"formula": "NiPt8", "space_group": "I4/mmm", "property": "plasma frequency and Fermi velocity", "method": {"name": "r²SCAN", "program": "The DFT code and BoltzTraP2 26.3.1", "known_error": "In our tests on 28 metals, its plasma frequencies missed the measured ones by 13% in the median and were mostly too high, most of all in the magnets Fe and FeSn, at 1.7 and 2.6 times the measured."}, "notes": ["BoltzTraP2 interpolated the bands from 9528 irreducible k-points. The sums over the Fermi surface are at 300 K, without spin–orbit coupling, averaged over magnetic domains. The plasma frequency is Drude's, unscreened. All electrons are taken to have one mean free path λ, which isn't calculated. Correlations that make electrons heavier are left out.", "These are the figures of the magnetic order that is given, and can change much with that order.", "The remaining notes are on the crystal's structure and ground state.", "r²SCAN can give a metal moments that are too large, or that the real one lacks, and can choose the wrong order."], "caution": "The crystal's structure or ground state is in some doubt; see the notes after the results.", "values": {"plasma_frequency_eV": 6.33, "rms_fermi_velocity_1e5_m_per_s": 4.71, "resistivity_times_mean_free_path_1e-16_ohm_m2": 6.58, "lowest_plasma_frequency_eV": 6.24, "highest_plasma_frequency_eV": 6.52, "resistivity_times_mean_free_path_along_best_axis_1e-16_ohm_m2": 6.28, "resistivity_times_mean_free_path_along_worst_axis_1e-16_ohm_m2": 6.74, "spin_polarisation_of_current_percent": 10}, "structure": {"cell": {"a": 8.294, "c": 3.903}, "sites": [["Ni", "2a", 0, 0, 0], ["Pt", "8h", 0.3374, 0.3374, 0], ["Pt", "8i", 0.3289, 0, 0]], "relaxed_in": "r²SCAN", "starting_structure": "a calculated one from the Open Quantum Materials Database"}, "ground_state": {"method": "r²SCAN", "program": "dft", "energy_above_hull_meV_per_atom": 0, "magnetic_order": "ferromagnetic", "kind_of_order_is_decided_in_this_method": false}, "notes_on_the_results": {"notes": ["The plasma frequency is 6.24 eV in the ab plane and 6.52 along c, with a root mean square of 6.33.", "The resistivity times λ is 6.74 × 10⁻¹⁶ Ω m² in the ab plane and 6.28 along c, with a harmonic mean of 6.58.", "The mean plasma frequency is 4.69 eV for the majority spin and 4.26 eV for the minority spin, which add in squares. In these sums the two spins have 0.52 and 0.51 states per eV and atom, with root-mean-square velocities of 4.92 and 4.49 × 10⁵ m/s. With one relaxation time, the current's spin polarisation is 10%, in favour of the majority spin.", "The remaining notes are on the crystal's structure and ground state.", "A distortion to a lower symmetry strains the crystal by up to 0.4%, which is averaged out in the structure that is given.", "Spin–orbit coupling takes the ground state's density of states at the Fermi level from 1.03 to 1.39 per eV per atom. So large a change may come from a sharp peak, and is then unreliable."]}, "run_times": {"this_property": ["r²SCAN single point with band energies, 36 runs (9 atoms, 648 k-points, spin-polarised): from 33 s (bands at 476 k-points) to 2.4 min (bands at 171 k-points) on 16 vCPUs, summing to 27 min.", "BoltzTraP2, band interpolation and Boltzmann transport, 3 runs (9 atoms, 19 bands): from 21 s (171 irreducible k-points) to 33 s (1,092 irreducible k-points) on 4 vCPUs (AMD EPYC), summing to 81 s.", "BoltzTraP2, band interpolation and Boltzmann transport, 2 runs (9 atoms, 19 bands): 48 s (3,274 irreducible k-points) and 6.1 min (9,528 irreducible k-points) on 32 vCPUs (AMD EPYC).", "Together these used 11 vCPU-hours."]}}